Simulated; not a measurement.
{"formula": "Ba7Al4Sb9", "space_group": "Pmmn", "property": "band gap", "method": {"name": "HSE06, without phonons or spin–orbit coupling", "program": "dft", "known_error": "In our tests HSE06 closed several narrow gaps, of up to 0.3 eV, and an optical one of 0.75 eV. A zero can also be false where the real crystal has a lower symmetry."}, "structure": {"origin_choice": 2, "cell": {"a": 10.854, "b": 18.137, "c": 7.178}, "sites": [["Ba", "2a", 0.25, 0.25, 0.0885], ["Ba", "4e", 0.25, 0.5366, 0.0441], ["Ba", "8g", 0.0233, 0.6257, 0.5475], ["Al", "4e", 0.25, 0.123, 0.7412], ["Al", "4f", 0.5728, 0.25, 0.9409], ["Sb", "2a", 0.25, 0.25, 0.5494], ["Sb", "2b", 0.25, 0.75, 0.3298], ["Sb", "2b", 0.25, 0.75, 0.7894], ["Sb", "4e", 0.25, 0.0085, 0.5193], ["Sb", "8g", 0.0411, 0.1187, 0.9531]], "relaxed_in": "r²SCAN+rVV10", "starting_structure": "a calculated one from the Materials Project"}, "values": {"band_gap_eV": 0.0, "band_gap_with_spin_orbit_eV": null}, "ground_state": {"method": "r²SCAN+rVV10", "program": "dft", "energy_above_hull_meV_per_atom": 0, "band_gap_eV": 0.0, "band_gap_with_spin_orbit_eV": 0.0, "magnetic_order": "none"}, "notes_on_the_results": {"notes": ["HSE06 with spin–orbit coupling wasn't run, since it would probably need more memory than a run is given here."]}, "run_times": {"this_property": ["HSE06 single point with band energies (40 atoms, 4 k-points, bands at 8 k-points): 23 min on 32 vCPUs (AMD EPYC)."]}}